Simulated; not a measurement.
{"formula": "Sn4P3", "space_group": "R-3m", "property": "a calculation that gave no result", "of": {"calculation": "a search for hops corrected by DFT", "settings": {"ion": "Sn", "by": "interstitial", "directions": 1}}, "method": {"name": "a search for hops corrected by DFT, for the crystal as relaxed in r²SCAN", "program": "UPET 0.3.1, and the DFT code"}, "notes": ["The remaining notes are on the crystal's structure and ground state.", "r²SCAN puts grey tin, the reference for Sn, about 0.1 eV per atom too far below white tin, the metal (against the real difference in Mehl et al., arXiv:2010.07168). So a metal's formation energy can be about 0.1 eV too high for each Sn atom, as our fit to measured intermetallics also finds, with a wide scatter. That changes its energy above the hull only where elemental Sn is a competing phase."], "structure": {"cell": {"a": 3.987, "c": 35.571}, "sites": [["Sn", "6c", 0, 0, 0.1334], ["Sn", "6c", 0, 0, 0.2898], ["P", "3a", 0, 0, 0], ["P", "6c", 0, 0, 0.4289]], "relaxed_in": "r²SCAN", "starting_structure": "a calculated one from the Materials Project"}, "ground_state": {"method": "r²SCAN", "program": "dft", "energy_above_hull_meV_per_atom": 35, "magnetic_order": "none"}, "notes_on_the_results": {"notes": ["No barrier is given for interstitial Sn, since one candidate hop's saddle wasn't reached or wasn't sought, and the learned potential's rough energy halfway along it, 0.16 eV in this supercell, leaves open that this hop gives a lower path, once 0.22 eV is allowed for that energy's error. The search ran in the learned potential PET-OMat, in a supercell of 112 atoms that repeats every 15.0 Å, with the crystal's lattice held. The interstitial is neutral, since the crystal is a metal. As the potential relaxes it in this supercell, without DFT, the interstitial can rest in several forms. Form A is at (0.33, 0.67, 0.03), with 4 P at 2.62 to 2.72 Å and 4 Sn at 2.91 to 3.14 Å. Form B, which is 0.03 eV higher, is at (0.00, 0.00, 0.06), with 4 P at 2.57 to 2.82 Å and 4 Sn at 2.90 to 3.07 Å. Form C, which is 0.11 eV higher, is at (0.33, 0.67, 0.15), with 1 P at 2.57 Å and 6 Sn at 2.90 to 3.02 Å. Form D, which is 0.57 eV higher, is at (0.07, 0.14, 0.20), with 3 P at 2.55 to 2.84 Å and 5 Sn at 2.84 to 3.22 Å. In r²SCAN, form C is the lowest, and form B is 0.11 eV higher and form A is 0.24 eV higher. Energies are counted from the interstitial's lowest form, and the potential's values, in the same supercell, are in brackets. Those values, all of the potential's other figures below and the lengths of the hops come from structures that the potential relaxed and DFT didn't. The potential's figures are counted from its own lowest form, which it puts 0.11 eV below the one that is lowest in r²SCAN. The interstitial's hop calculated in r²SCAN is one from form B to form A, in which 2 atoms move together, by 2.35 and 2.32 Å, with its saddle at 0.36 eV (0.16). The potential's own energies, on structures that it relaxed and DFT didn't, give 0.16 eV in this supercell. Taken as they stand, DFT's give a path in the ab plane at 0.36 eV. That figure is at best an upper limit, and doesn't count as a value. Within one search, any second potential only recalculates the energies, with no atom moved, and its figures aren't given here."]}, "run_times": {"this_calculation": ["The learned potential PET-MAD, relaxations and nudged elastic bands for an interstitial's hops, then single points of the smaller cell in PET-OMat (113 atoms, at least 22 paths, minima and saddles relaxed again with 225 atoms): 2.1 h on 16 vCPUs (AMD EPYC).", "The learned potential PET-OMat, relaxations and nudged elastic bands for an interstitial's hops, then single points of the smaller cell in PET-MAD (113 atoms, at least 27 paths, minima and saddles relaxed again with 225 atoms): 58 min on 16 vCPUs (AMD EPYC).", "The learned potential PET-OMat, finite-difference Hessian to precondition DFT's steps, 4 runs (113 atoms): 69 to 78 s each on 4 vCPUs (Intel Xeon), summing to 5.0 min.", "r²SCAN single point, 8 runs (113 atoms, 3×3×3 k-mesh): 83 s to 2.4 min each on 16 vCPUs (AMD EPYC), summing to 14 min.", "Together these used 53 vCPU-hours."]}}